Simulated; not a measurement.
{"formula": "TlC4O2F2", "space_group": "P-1", "property": "Seebeck coefficient against doping and temperature", "of": {"carriers": "holes"}, "method": {"name": "Boltzmann equation at a constant relaxation time, on r²SCAN's bands with spin–orbit coupling", "program": "The DFT code and BoltzTraP2 26.3.1", "known_error": "In our only tests with gaps over 1 eV in r²SCAN, on three oxides and TiCoSb, whose gaps reach 2.2 eV, it fell short of all 14 measured coefficients, typically by a third. Our checks add no k-points between the lines that a note describes, so a value can occasionally be off by several times what they show, above all where many bands cross near an edge, as in a supercell."}, "notes": ["Each mass is that of one parabolic band with as many holes and the same conductivity or Seebeck coefficient.", "The values without an axis are for grains of all orientations side by side. In so low a symmetry the axes are the conductivity's principal ones, which are found anew at each doping and temperature.", "While one sign of carrier conducts, the coefficient depends on how the relaxation time changes with energy, and not on its length. The second set of values has scattering in proportion to the density of states, which in doped crystals missed measurements by more, nearly always falling short, and sometimes had the wrong sign.", "Doping only moves the Fermi level in the static crystal's bands, which is crude at 10²¹ per cm³. Phonon drag and polarons are left out, and whether the crystal can be so doped or so heated isn't calculated.", "The remaining notes are on the crystal's structure and ground state.", "The gap in r²SCAN is typically 20 to 30% too narrow, by our tests."], "caution": "Some of these results are doubtful; see the notes after them.", "values": {"net_doping_per_cm3": [1e+18, 1e+19, 1e+20, 1e+21], "seebeck_coefficient_microvolt_per_K": {"300 K": [695, 497, 302, 134], "600 K": [787, 589, 391, 200], "900 K": [829, 631, 433, 237]}, "seebeck_coefficient_with_scattering_by_density_of_states_microvolt_per_K": {"300 K": [632, 434, 239, 68], "600 K": [726, 528, 330, 144], "900 K": [786, 588, 390, 199]}, "seebeck_coefficient_by_axis_microvolt_per_K": {"best conducting": {"300 K": [687, 489, 294, 122], "600 K": [778, 579, 382, 192], "900 K": [822, 624, 426, 231]}, "second": {"300 K": [715, 517, 325, 170], "600 K": [810, 612, 414, 218], "900 K": [845, 646, 448, 250]}, "third": {"300 K": [724, 526, 331, 155], "600 K": [805, 607, 409, 214], "900 K": [840, 641, 443, 245]}}, "conductivity_over_relaxation_time_1e18_per_ohm_m_s": {"300 K": [0.0075, 0.075, 0.73, 6.3], "600 K": [0.0053, 0.053, 0.53, 4.8], "900 K": [0.004, 0.04, 0.4, 3.7]}, "conductivity_over_relaxation_time_by_axis_1e18_per_ohm_m_s": {"best conducting": {"300 K": [0.017, 0.17, 1.6, 13], "600 K": [0.011, 0.11, 1.1, 9.6], "900 K": [0.008, 0.08, 0.79, 7.3]}, "second": {"300 K": [0.0034, 0.034, 0.33, 3.2], "600 K": [0.003, 0.03, 0.3, 2.8], "900 K": [0.0025, 0.025, 0.24, 2.3]}, "third": {"300 K": [0.0024, 0.024, 0.24, 2.4], "600 K": [0.0021, 0.021, 0.21, 2.0], "900 K": [0.0017, 0.017, 0.17, 1.6]}}, "fermi_level_below_the_valence_band_top_eV": {"300 K": [-0.15, -0.09, -0.02, 0.06], "600 K": [-0.36, -0.24, -0.12, 0.01], "900 K": [-0.59, -0.41, -0.23, -0.05]}, "conductivity_mass_in_electron_masses": {"300 K": [3.8, 3.8, 3.8, 4.5], "600 K": [5.3, 5.3, 5.4, 5.9], "900 K": [7.0, 7.0, 7.0, 7.5]}, "seebeck_mass_in_electron_masses": {"300 K": [4.8, 4.8, 4.8, 5.2], "600 K": [4.9, 4.9, 4.9, 4.8], "900 K": [4.5, 4.5, 4.5, 4.4]}, "highest_power_factor_over_relaxation_time_1e10_W_per_m_K2_s": {"300 K": 11, "600 K": 19, "900 K": 21}, "doping_at_that_power_factor_per_cm3": {"300 K": 1e+21, "600 K": 1e+21, "900 K": 1e+21}, "seebeck_coefficient_at_that_power_factor_microvolt_per_K": {"300 K": 136, "600 K": 200, "900 K": 237}, "gap_of_these_bands_eV": 3.1}, "structure": {"cell": {"a": 3.692, "b": 6.804, "c": 10.156, "alpha": 106.77, "beta": 93.74, "gamma": 92.96}, "sites": [["Tl", "2i", 0.1755, 0.2871, 0.0914], ["C", "2i", 0.3844, 0.8856, 0.5819], ["C", "2i", 0.4, 0.7943, 0.4417], ["C", "2i", 0.4643, 0.1912, 0.7979], ["C", "2i", 0.484, 0.0934, 0.6446], ["O", "2i", 0.3353, 0.3637, 0.8352], ["O", "2i", 0.4247, 0.9088, 0.1226], ["F", "2i", 0.2568, 0.7672, 0.656], ["F", "2i", 0.288, 0.5954, 0.3912]], "relaxed_in": "r²SCAN", "starting_structure": "a measured one from the Crystallography Open Database"}, "ground_state": {"method": "r²SCAN", "program": "dft", "energy_above_hull_meV_per_atom": 264, "magnetic_order": "none"}, "notes_on_the_results": {"notes": ["The bands have a gap of 3.10 eV, against a gap of 3.15 eV without spin–orbit coupling.", "Within 0.3 eV of their top, the valence bands have maxima at the zone-boundary point k = (0, 0.5, −0.5) (one valley), at the zone-boundary point k = (0, 0.5, 0) (one valley, 0.09 eV lower) and at a point near k = (−0.21, 0.42, 0.06) (2 valleys, 0.23 eV lower). Here k is in the reciprocal axes of the conventional cell. Valleys with a barrier of under 15 meV between them count as one. Where two bands cross, the interpolation can make the crossing look like a valley.", "The sums count the calculated bands' states within 1.2 eV of the band edges, with BoltzTraP2's limit on the Fermi function's argument (fd._FD_XMAX) set to 60. For the second set, our script finds the mean squared velocity at each energy in bins of 0.005 meV, on up to eight randomly shifted k-meshes.", "BoltzTraP2 interpolated the bands from 1,240 k-points that symmetry leaves distinct, and misses further points near the edges by about 1 meV. The crystal's lattice planes lie up to 9.7 Å apart, so each k-point near a band edge was put on a line of 12 across the zone, at right angles to those planes. As a check, the sums were repeated with lines of half as many, and with a Fourier series that is smoother from one line to the next, each time with other random shifts. That changes the given tables of Seebeck coefficients and conductivities by 2% or less, with a coefficient's size taken as at least 86 μV/K and at most 500.", "The highest power factor is sought among the dopings of 10¹⁷ to 10²¹ per cm³ that give the coefficient the carriers' own sign, and leave the Fermi level within 0.5 eV of the gap. At 600 and 900 K it is still rising at one of those limits."]}, "run_times": {"this_property": ["r²SCAN+SOC single point with band energies, 3 runs (18 atoms, 36 k-points): from 11 s (bands at 54 k-points) to 2.2 min (bands at 289 k-points) on 16 vCPUs, summing to 3.1 min.", "r²SCAN+SOC single point with band energies, 4 runs (18 atoms, 36 k-points, bands at 213 k-points): 34 s to 2.9 min each on 16 vCPUs (Intel Xeon), summing to 6.4 min.", "BoltzTraP2, band interpolation and Boltzmann transport, 3 runs (18 atoms, 9 bands): from 15 s (733 irreducible k-points) to 21 s (1,240 irreducible k-points) on 4 vCPUs (AMD EPYC), summing to 54 s.", "BoltzTraP2, band interpolation and search for valleys (18 atoms, 9 bands, 394 irreducible k-points): 6 s on 4 vCPUs (Intel Xeon).", "Together these used 2.6 vCPU-hours."]}}